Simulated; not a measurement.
{"formula": "ZrRuP", "space_group": "P-62m", "property": "electric field gradients and quadrupole couplings", "method": {"name": "r²SCAN", "program": "dft", "known_error": "In our tests on 74 crystals, 83 quadrupole couplings of various elements lay typically 10% from the measured ones, and within 25% four times in five, though small ones can be far off."}, "notes": ["The gradients are for atoms at rest. Vzz is the tensor's principal value of largest size. A coupling is the size of eQVzz/h, for the isotope's tabulated quadrupole moment Q (Stone, IAEA, INDC(NDS)-0833, 2021). A site's number counts its element's sites in the structure's order.", "The remaining notes are on the crystal's structure and ground state.", "A real form can lie above another if it is made at high pressure or temperature. DFT can also misrank two forms, as r²SCAN puts rutile above anatase, and hcp Co above bcc."], "caution": "Some of these results are doubtful; see the notes after them.", "values": {"sites": {"Zr": {"Vzz_1e21_V_per_m2": -4.12, "asymmetry": 0.59, "isotope": "91Zr", "quadrupole_coupling_size_MHz": 17.5, "highest_NQR_line_MHz": 4.97}, "Ru": {"Vzz_1e21_V_per_m2": -3.73, "asymmetry": 0.63, "Vzz_axis": "along c", "isotope": "101Ru", "quadrupole_coupling_size_MHz": 41.4, "highest_NQR_line_MHz": 11.7}, "P1": {"Vzz_1e21_V_per_m2": -0.88, "asymmetry": 0.0}, "P2": {"Vzz_1e21_V_per_m2": -1.97, "asymmetry": 0.0}}}, "structure": {"cell": {"a": 6.443, "c": 3.811}, "sites": [["Zr", "3f", 0.4165, 0, 0], ["Ru", "3g", 0.7552, 0, 0.5], ["P", "1a", 0, 0, 0], ["P", "2d", "1/3", "2/3", 0.5]], "relaxed_in": "r²SCAN", "starting_structure": "a calculated one from the Materials Project"}, "ground_state": {"method": "r²SCAN", "program": "dft", "energy_above_hull_meV_per_atom": 17, "magnetic_order": "none"}, "notes_on_the_results": {"notes": ["By Löwdin's projections, Ru's d orbitals hold 7.46 electrons, and dxy + dx²−y² − (dxz + dyz)/2 − dz² is −0.24, with z along the axis of Vzz. These counts move charge from anions to cations, so they compare only between sites with like neighbours, and to about 0.03 electron. A positive imbalance makes Vzz more positive, but uneven p orbitals, which aren't counted, often outweigh it.", "At Zr, P1 and P2, a coarser mesh of k-points may change the gradient by up to a quarter, or by 0.04 × 10²¹ V/m² where it is small.", "The remaining notes are on the crystal's structure and ground state.", "The crystal lies 17 meV per atom above another structure of this formula, one from the Materials Project in space group Pnma."]}, "run_times": {"this_property": ["r²SCAN single point with electric field gradients (9 atoms, 3,549 k-points): 17 s on 16 vCPUs (AMD EPYC).", "r²SCAN single point with electric field gradients (9 atoms, 1,700 k-points): 31 s on 4 vCPUs (AMD EPYC).", "r²SCAN single point (9 atoms, 832 k-points): 23 s on 4 vCPUs (AMD EPYC).", "Together these used 8.1 vCPU-minutes."]}}